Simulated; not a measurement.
{"material": "amorphous SiO₂/largely crystalline HfO₂ with an oxide layer of 50% Sr and 50% Ta", "family": "dipole layers between amorphous silica and largely crystalline hafnia", "design": {"dopant": "Ta", "codopant": "Sr", "share": 50}, "added_cations_1e14_per_cm2": {"Sr": 3.63, "Ta": 3.63}, "method": "Learned potentials made this structure. NEP89 quenched the two films, and PET-MAD relaxed them, and then, with every mass set to 25 u, melted the middle of the stack at 5000 K, held it at 3200 K for 4.5 ps, cooled it to 1400 K in 9 ps and then to 100 K, and relaxed it. r²SCAN at 500 eV (PAW, Γ point, dipole correction) then relaxed it for up to 12 steps, towards 0.12 eV/Å. Atoms tagged 0 stayed where the potentials put them, and those tagged 2 moved as one body. The undoped stacks' and crystalline oxides' values were calculated beforehand in the DFT code, with the same PAW files. A threshold shift is the vacuum step of a blank, which is the same stack with a layer of HfO₂, less this stack's.", "check_against_measurements": "This method missed its check: for six elements, differences between mean shifts were 0.32 V off, where 0.25 was allowed and predicting no change gives 0.44. That supports a large change's direction, and not its size. The other quantities are unchecked. Measured with Sr alone, in other stacks: the most negative of five caps of unknown dose (Kirsch et al., Applied Physics Letters, 2008), whose shifts were 0.25 to 0.6 V in size (Sivasubramani et al., VLSI Symposium 2007).", "limits": "There is no silicon channel, gate metal or fixed charge, and the layer was put at the interface by hand. The potentials have no explicit long-range electrostatics. PET-MAD's energies favour large dipoles more than r²SCAN's do, so it probably exaggerates differences between layers. The slab's free faces can set its gap. The melt's height is fixed by an assumed volume for each oxide, which the added thickness mostly repeats.", "note": "This is one small glass. Its step scatters from glass to glass by 0.6 to 1.2 V, depending on the layer, so only the mean of many is a prediction. A state's shares are as the DFT code divides it among the atoms, and another division would give other shares.", "zero_of_the_shifts": "The blank only adds HfO₂ to HfO₂, which should shift nothing, yet its vacuum step lies 0.26 ± 0.05 V from that of the stack with no layer, for an unknown cause. So the zero of these shifts is unsure by about that much, and those from the blank were mostly more negative than the measured ones.", "threshold_shift_of_all_cells_V": {"mean": -0.627, "standard_error": 0.074, "cells": 128, "mean_from_the_stack_with_no_layer": -0.362}, "r2SCAN": {"vacuum_step_hafnia_less_silica_eV": -1.053, "slab_gap_eV": 3.868, "highest_filled_state_shares": {"O": 0.96, "Si": 0.0, "Hf": 0.04, "Ta": 0.0, "Sr": 0.0}, "lowest_empty_state_shares": {"O": 0.4, "Si": 0.0, "Hf": 0.56, "Ta": 0.04, "Sr": 0.0}, "threshold_shift_V": 0.026, "largest_force_left_eV_per_angstrom": 0.064, "dopants": {"Sr": {"effective_coordination_number": 4.37, "oxygen_bond_angstrom": 2.474, "share_of_its_oxygens_on_Si": 0.29, "share_of_its_oxygens_on_Hf": 0.59}, "Ta": {"effective_coordination_number": 4.4, "oxygen_bond_angstrom": 1.896, "share_of_its_oxygens_on_Si": 0.29, "share_of_its_oxygens_on_Hf": 0.41}}, "Si_O_Si_bridges": 45, "oxygens_on_one_Si": 7, "O_O_bonds": 0}, "structure_from_the_learned_potentials": {"cell_angstrom": [10.5, 10.5, 29.0], "elements": "O Si O Si O O O O O O Si O Si O O O O Si O Si O O O Si O O Si O O O O Si Si Si O O Si O Si O O O O O O O Si Si Si O Si O Si Si O Si O O O O Si O Si Si O O O O O O Si O O Hf O O O O O O O Hf O O Hf O O Hf Hf Hf Hf O O O O O Hf O O O O O Hf O Hf Hf Hf O Hf O Hf Hf O O O Hf O Hf Hf O O O O Hf O O O O O O Hf O O Hf O O Hf O O Hf Hf O O O O O O Ta O O Ta O Sr Sr O Sr Ta O O O O Ta Sr O O O", "tags": "1000110001011011010110111001100111110001110011100010011110000100000001001121121222111222111222112121122121211221121121122122122221122211211222111111111111111111111111", "positions_angstrom": [[0.482, 2.962, 10.559], [8.499, 0.38, 6.303], [6.005, 5.307, 7.895], [9.253, 5.872, 6.838], [6.749, 2.206, 11.952], [6.908, 3.849, 9.881], [2.183, 1.842, 8.084], [8.112, 10.235, 7.746], [0.698, 2.908, 6.163], [6.445, 9.088, 9.339], [9.8, 2.844, 7.01], [9.82, 5.975, 10.516], [10.241, 1.696, 9.885], [5.594, 0.103, 7.277], [2.717, 3.566, 11.773], [8.771, 1.432, 10.521], [1.512, 9.627, 7.752], [6.626, 8.466, 10.932], [10.091, 1.973, 8.347], [9.107, 7.225, 9.726], [4.329, 3.846, 9.652], [7.318, 10.379, 5.291], [6.398, 1.106, 9.539], [3.902, 4.49, 11.112], [7.02, 10.051, 11.565], [7.854, 5.862, 6.006], [1.434, 7.113, 5.989], [9.741, 10.447, 12.478], [2.842, 8.336, 9.751], [1.994, 0.681, 5.723], [9.397, 4.352, 7.376], [0.043, 9.672, 11.227], [0.005, 0.82, 13.664], [1.096, 3.322, 12.009], [9.25, 6.637, 13.085], [6.294, 6.205, 14.935], [5.011, 2.874, 6.088], [5.503, 6.865, 5.788], [4.252, 7.87, 5.796], [7.671, 7.291, 10.429], [1.243, 8.984, 11.993], [0.626, 0.386, 10.277], [9.069, 6.907, 8.101], [4.816, 9.271, 5.08], [9.809, 8.643, 10.197], [3.292, 5.957, 10.9], [6.784, 3.803, 11.508], [2.5, 8.381, 8.144], [2.096, 2.129, 6.479], [8.59, 2.023, 6.28], [3.612, 7.546, 11.019], [5.71, 4.23, 5.507], [5.738, 3.947, 8.771], [9.479, 5.448, 12.015], [8.087, 4.541, 12.111], [7.27, 1.02, 10.932], [0.282, 4.618, 12.526], [1.685, 7.072, 7.608], [0.053, 6.23, 5.87], [9.991, 10.393, 5.997], [1.025, 9.971, 6.222], [5.328, 4.438, 11.946], [6.66, 10.376, 8.458], [6.28, 5.552, 6.294], [3.852, 8.416, 7.262], [5.303, 1.534, 5.206], [3.381, 3.003, 6.054], [5.571, 2.79, 7.633], [1.128, 8.597, 5.394], [0.798, 2.1, 13.021], [5.718, 0.02, 5.653], [2.946, 6.941, 5.303], [3.665, 9.657, 14.846], [9.259, 2.111, 16.796], [6.416, 9.146, 22.1], [3.369, 7.963, 12.586], [1.363, 10.453, 20.292], [6.413, 3.899, 22.102], [6.711, 4.988, 17.975], [8.166, 3.573, 23.913], [8.165, 8.824, 23.913], [4.663, 5.014, 22.395], [5.4, 0.64, 16.789], [4.707, 4.91, 20.296], [9.97, 4.025, 19.404], [9.914, 9.147, 22.097], [1.172, 1.131, 23.86], [8.164, 10.262, 22.387], [2.525, 1.957, 19.942], [2.969, 9.156, 19.447], [9.971, 7.474, 19.859], [9.917, 1.173, 21.906], [4.666, 1.131, 23.86], [2.912, 3.9, 22.102], [0.12, 0.935, 17.611], [9.467, 1.226, 14.837], [4.666, 10.261, 22.388], [2.906, 9.021, 17.463], [1.162, 3.571, 23.92], [2.906, 3.561, 18.816], [8.013, 0.529, 17.063], [6.415, 6.423, 21.91], [2.914, 7.677, 23.492], [8.237, 4.624, 20.295], [2.914, 2.424, 23.487], [6.376, 3.983, 19.708], [9.915, 2.427, 23.488], [6.357, 9.052, 18.371], [2.912, 5.89, 19.622], [1.16, 8.824, 23.914], [1.164, 5.012, 22.395], [9.937, 0.605, 19.533], [4.763, 9.909, 20.334], [2.917, 1.177, 21.9], [4.285, 7.478, 19.672], [6.146, 8.226, 20.079], [4.66, 3.571, 23.916], [3.512, 0.314, 16.613], [2.939, 3.906, 16.817], [9.918, 3.896, 22.101], [8.157, 1.134, 23.857], [1.074, 5.05, 20.286], [1.171, 6.384, 23.864], [1.163, 10.263, 22.387], [8.06, 8.724, 15.03], [2.919, 6.427, 21.908], [2.913, 9.152, 22.105], [9.914, 6.423, 21.91], [8.166, 6.383, 23.866], [1.647, 7.616, 19.785], [6.671, 0.5, 18.528], [6.413, 1.174, 21.901], [4.666, 8.821, 23.913], [6.415, 7.675, 23.492], [8.684, 5.732, 15.665], [8.038, 0.029, 20.168], [9.915, 7.679, 23.489], [3.185, 0.707, 18.647], [8.03, 7.556, 20.14], [6.412, 2.426, 23.485], [8.166, 5.013, 22.393], [4.665, 6.38, 23.87], [5.83, 2.233, 19.212], [9.982, 9.15, 18.877], [1.472, 4.833, 15.739], [7.535, 3.125, 15.836], [8.729, 2.353, 18.852], [2.674, 9.68, 13.182], [9.99, 6.087, 18.369], [2.993, 5.866, 17.678], [7.711, 7.214, 14.087], [3.414, 0.425, 12.151], [3.093, 7.291, 15.802], [6.894, 0.428, 14.865], [2.724, 2.06, 16.172], [10.01, 9.403, 16.435], [10.404, 5.709, 16.474], [5.155, 7.786, 10.836], [6.815, 7.913, 12.657], [0.617, 7.34, 16.038], [4.81, 4.229, 16.082], [6.619, 4.708, 16.153], [3.43, 1.156, 9.753], [10.23, 3.837, 17.37], [0.617, 2.409, 19.894], [1.145, 10.351, 14.313]]}, "structure_after_r2SCAN": {"cell_angstrom": [10.5, 10.5, 29.0], "elements": "O Si O Si O O O O O O Si O Si O O O O Si O Si O O O Si O O Si O O O O Si Si Si O O Si O Si O O O O O O O Si Si Si O Si O Si Si O Si O O O O Si O Si Si O O O O O O Si O O Hf O O O O O O O Hf O O Hf O O Hf Hf Hf Hf O O O O O Hf O O O O O Hf O Hf Hf Hf O Hf O Hf Hf O O O Hf O Hf Hf O O O O Hf O O O O O O Hf O O Hf O O Hf O O Hf Hf O O O O O O Ta O O Ta O Sr Sr O Sr Ta O O O O Ta Sr O O O", "tags": "1000110001011011010110111001100111110001110011100010011110000100000001001121121222111222111222112121122121211221121121122122122221122211211222111111111111111111111111", "positions_angstrom": [[0.601, 2.975, 10.49], [8.499, 0.38, 6.303], [6.005, 5.307, 7.895], [9.253, 5.872, 6.838], [6.803, 2.224, 11.92], [6.928, 3.871, 9.861], [2.183, 1.842, 8.084], [8.112, 10.235, 7.746], [0.698, 2.908, 6.163], [6.363, 9.12, 9.352], [9.8, 2.844, 7.01], [9.832, 5.894, 10.419], [10.324, 1.707, 9.872], [5.594, 0.103, 7.277], [2.773, 3.577, 11.83], [8.862, 1.498, 10.564], [1.512, 9.627, 7.752], [6.655, 8.474, 10.932], [10.091, 1.973, 8.347], [9.16, 7.201, 9.7], [4.352, 3.787, 9.658], [7.318, 10.379, 5.291], [6.494, 1.145, 9.5], [3.936, 4.454, 11.108], [7.086, 10.088, 11.525], [7.854, 5.862, 6.006], [1.434, 7.113, 5.989], [9.839, 10.326, 12.358], [2.911, 8.303, 9.718], [1.994, 0.681, 5.723], [9.397, 4.352, 7.376], [0.153, 9.614, 11.102], [0.115, 0.728, 13.5], [1.158, 3.312, 11.963], [9.346, 6.716, 12.891], [6.342, 6.148, 14.738], [5.011, 2.874, 6.088], [5.503, 6.865, 5.788], [4.252, 7.87, 5.796], [7.739, 7.363, 10.395], [1.378, 8.941, 11.834], [0.681, 0.371, 10.193], [9.069, 6.907, 8.101], [4.816, 9.271, 5.08], [9.941, 8.586, 10.079], [3.322, 5.903, 10.815], [6.82, 3.817, 11.487], [2.5, 8.381, 8.144], [2.096, 2.129, 6.479], [8.59, 2.023, 6.28], [3.679, 7.477, 10.956], [5.71, 4.23, 5.507], [5.738, 3.947, 8.771], [9.53, 5.432, 11.942], [8.108, 4.576, 12.098], [7.355, 1.056, 10.9], [0.299, 4.578, 12.485], [1.685, 7.072, 7.608], [0.053, 6.23, 5.87], [9.991, 10.393, 5.997], [1.025, 9.971, 6.222], [5.363, 4.434, 11.934], [6.66, 10.376, 8.458], [6.28, 5.552, 6.294], [3.852, 8.416, 7.262], [5.303, 1.534, 5.206], [3.381, 3.003, 6.054], [5.571, 2.79, 7.633], [1.128, 8.597, 5.394], [0.862, 2.039, 12.899], [5.718, 0.02, 5.653], [2.946, 6.941, 5.303], [3.901, 9.596, 14.547], [9.314, 2.022, 16.518], [6.596, 8.999, 21.683], [3.426, 7.866, 12.526], [1.531, 10.323, 19.894], [6.594, 3.752, 21.684], [6.806, 4.836, 17.62], [8.346, 3.426, 23.495], [8.346, 8.677, 23.496], [4.844, 4.866, 21.978], [5.503, 0.512, 16.489], [4.887, 4.755, 19.882], [10.148, 3.922, 19.03], [10.095, 9.0, 21.679], [1.352, 0.984, 23.443], [8.344, 10.115, 21.97], [2.689, 1.864, 19.558], [3.118, 9.016, 19.053], [10.142, 7.35, 19.479], [10.098, 1.025, 21.488], [4.846, 0.984, 23.442], [3.092, 3.753, 21.685], [0.235, 0.861, 17.272], [9.54, 1.08, 14.627], [4.846, 10.114, 21.97], [2.975, 8.912, 17.073], [1.343, 3.424, 23.503], [3.042, 3.447, 18.399], [8.106, 0.436, 16.823], [6.595, 6.276, 21.493], [3.094, 7.53, 23.074], [8.414, 4.542, 19.898], [3.094, 2.277, 23.07], [6.564, 3.809, 19.353], [10.095, 2.279, 23.071], [6.527, 8.836, 17.964], [3.091, 5.746, 19.194], [1.341, 8.677, 23.497], [1.345, 4.864, 21.977], [10.088, 0.493, 19.178], [4.984, 9.778, 19.89], [3.098, 1.03, 21.482], [4.437, 7.33, 19.244], [6.315, 8.033, 19.677], [4.841, 3.424, 23.498], [3.617, 0.229, 16.291], [3.023, 3.777, 16.404], [10.098, 3.749, 21.684], [8.338, 0.987, 23.44], [1.259, 4.928, 19.881], [1.351, 6.236, 23.446], [1.344, 10.116, 21.969], [8.173, 8.608, 14.961], [3.1, 6.28, 21.49], [3.094, 9.004, 21.688], [10.095, 6.276, 21.493], [8.347, 6.236, 23.448], [1.821, 7.476, 19.383], [6.714, 0.302, 18.225], [6.593, 1.026, 21.484], [4.846, 8.673, 23.496], [6.596, 7.528, 23.075], [8.784, 5.598, 15.294], [8.196, -0.106, 19.788], [10.095, 7.532, 23.072], [3.35, 0.583, 18.296], [8.21, 7.417, 19.744], [6.593, 2.278, 23.068], [8.347, 4.866, 21.975], [4.845, 6.233, 23.452], [5.935, 2.088, 18.873], [10.164, 9.038, 18.533], [1.576, 4.696, 15.307], [7.644, 2.996, 15.483], [8.873, 2.301, 18.553], [2.814, 9.664, 12.977], [10.153, 5.983, 17.968], [3.105, 5.742, 17.245], [7.806, 7.153, 13.973], [3.569, 0.359, 11.89], [3.267, 7.176, 15.383], [6.993, 0.267, 14.587], [2.824, 1.937, 15.756], [10.208, 9.295, 16.151], [10.535, 5.587, 16.077], [5.228, 7.682, 10.805], [6.854, 7.974, 12.619], [0.751, 7.206, 15.633], [4.902, 4.04, 15.684], [6.688, 4.555, 15.813], [3.626, 1.07, 9.558], [10.402, 3.718, 16.999], [0.789, 2.294, 19.526], [1.307, 10.304, 14.131]]}, "run_times": ["melt and quench of 2 cells with the learned potential PET-MAD, 64 runs (166 atoms): 3,141 to 6,192 s each on 4 vCPUs (AMD EPYC).", "r²SCAN relaxation, 128 runs (166 atoms): 117 to 1,399 s each on 16 vCPUs (AMD EPYC, Intel Xeon).", "HSE06 single point, 4 runs (166 atoms): 472 to 750 s each on 16 vCPUs (AMD EPYC, Intel Xeon)."]}